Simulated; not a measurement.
{"formula": "LaAl2C2", "space_group": "P-3m1", "property": "optical response and colour of a metal", "method": {"name": "r²SCAN", "program": "dft", "known_error": "In our tests on 21 metals, its reflectance near 633 nm missed the measured one by 4 percentage points in the median, but by 19 to 28 in copper, TiN and AuAl₂, and in an earlier test by 38 in VN."}, "notes": ["The spectrum is that of independent particles, without local fields or spin–orbit coupling. The free electrons' damping isn't calculated, but taken as 0.1 eV. The transitions between bands are smeared by 0.1 eV, and their lifetimes, which would smooth peaks and dips, are left out.", "A reflectance is a flat surface's at normal incidence, and the colour is that of its mirror reflection in daylight. They and ε are means over polarisations. The film is free-standing and has that mean ε, and the sunlight is AM1.5G. The sphere is far smaller than the wavelength, and a value for a range is a mean over photon energy. The dip is the lowest clear local minimum from 390 to 750 nm, and its place is only rough.", "r²SCAN misplaces the f levels of La, so the transitions from or to them are unreliable.", "The lowest plasmon is taken as the first energy at which ε₁ rises through zero with an ε₂ under 2, or under 5 if that zero is sharp. The strongest peak of energy loss can lie far higher. Over 8 eV ε₁ often grazes zero, so the plasmon can be many eV wide, and another zero could have counted. Its energy hasn't been tested against measurement."], "structure": {"cell": {"a": 3.5, "c": 6.601}, "sites": [["La", "1a", 0, 0, 0], ["Al", "2d", "1/3", "2/3", 0.3714], ["C", "2d", "1/3", "2/3", 0.6953]], "relaxed_in": "r²SCAN", "starting_structure": "a guess, made by putting other elements into a known structure and scaling its cell"}, "values": {"unscreened_plasma_energy_of_free_electrons_eV": 4.49, "least_unscreened_plasma_energy_over_polarisations_eV": 1.29, "polarisation_of_plasmon_and_onset": "across c", "lowest_plasmon_eV": 15.63, "interband_onset_eV": 1.22, "reflectance_percent": {"450 nm": 32, "550 nm": 30, "633 nm": 27, "650 nm": 27}, "permittivity_at_633_nm": {"ε1": 7.3, "ε2": 5.5}, "dip_in_reflectance": {"wavelength_nm": 620, "reflectance_percent": 27}, "interband_ε2": {"0.5 eV": 0.0, "0.75 eV": 0.06, "1 eV": 0.39, "1.25 eV": 1.9, "1.5 eV": 4.5, "2 eV": 5.4, "3 eV": 7.0, "5 eV": 12}, "colour_CIELAB": {"L*": 61, "a*": -3, "b*": -3, "C*": 4}, "sunlight_absorbed_by_an_opaque_piece_percent": 56, "daylight_through_a_10_nm_film_percent": 45, "width_of_hyperbolic_range_eV": 1.01, "absorption_of_a_small_sphere_in_water_um2_per_um3": {"400 to 700 nm": 14, "700 to 1350 nm": 15}, "mean_interband_ε2_from_800_to_2500_nm": 1.3}, "ground_state": {"method": "r²SCAN", "program": "dft", "energy_above_hull_meV_per_atom": 0, "magnetic_order": "none"}, "notes_on_the_results": {"notes": ["The free electrons' plasma energy is 4.49 eV (5.4 across c and 1.3 along c). The plasmon is given for light polarised across c, where the crystal conducts best. That polarisation's ε₁ first rises through zero at 1.66 eV, but with an ε₂ of 4.1 that is too damped to count as a plasmon. With such a loss a zero counts only if its width is under a fifth of its energy, and this one's width is 0.99 eV. The lowest zero that is sharp, or has little loss, is the plasmon at 15.63 eV.", "Up to 8 eV, the mean ε₂ of the transitions between bands has local peaks of 11 at 2.4 eV, 12 at 5.2 eV and 13 at 6.1 eV. For light polarised across c, the ε₂ of the transitions between bands first reaches 1 at 1.22 eV. A clear window, in which it stays under 1 just above the plasmon, is looked for only where the plasmon lies under 5 eV.", "At 633 nm, by axis, ε is 2.2 + 3.9i across c and 18 + 8.6i along c. Depending on the polarisation, it reflects 20% across c and 41% along c, a contrast of 21 points.", "Between 0.5 and 5 eV, a small sphere of it in water absorbs with its most prominent peak at 1.38 eV, where its cross-section for each volume is 31 μm² per μm³ and ε is −3.7 + 3.2i for the polarisation that absorbs most. The sphere's plasmon needs ε₁ near −3.5 and a small ε₂.", "From 0.38 eV to 1.39 eV the crystal is hyperbolic: ε₁ is negative for one polarisation and positive for another, and in both larger in size than ε₂. The loss matters least at 0.84 eV, where ε is −31 + 5.1i across c and 13 + 0.30i along c. Its lower end is set by the positive ε₁, and just beyond it ε is 2.9 + 3.0i along c. Its upper end is set by the negative ε₁, and just beyond it ε is −3.3 + 3.3i across c."]}, "run_times": {"this_property": ["r²SCAN single point with independent-particle optics (5 atoms, 1,029 k-points, 48 bands, k·p interpolation between the k-points): 27 s on 4 vCPUs (AMD EPYC)."]}}